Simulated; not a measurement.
{"formula": "TiW", "space_group": "Fd-3m", "property": "Bader charges", "method": {"name": "r²SCAN, with Bader's analysis of the density", "program": "our DFT code", "known_error": "In our tests on over 100 crystals, our DFT code's and VASP's mean charges of an element differed by 0.01 e in the median, and by about 0.3 e at most, in perchlorates, where our DFT code's match a calculation with all the electrons."}, "notes": ["A Bader charge is not an oxidation state: in a salt it's usually smaller, and in an alloy it also counts how the atoms share the space.", "Our own script averages the atoms' charges, and gives any maximum of the density on a bond between two like atoms of a non-metal or metalloid to those atoms.", "Electrons between the atoms, as in an electride, count as an atom's unless the density has a maximum there.", "The values leave out spin–orbit coupling.", "The remaining notes are on the crystal's structure and ground state.", "r²SCAN can give a metal moments that are too large, or that the real one lacks, and can choose the wrong order."], "values": {"mean_charges_e": {"Ti": 1.12, "W": -1.12}, "mean_basin_volumes_Å3": {"Ti": 10.6, "W": 21.7}}, "structure": {"origin_choice": 2, "cell": {"a": 6.366}, "sites": [["Ti", "8a", 0.125, 0.125, 0.125], ["W", "8b", 0.375, 0.375, 0.375]], "relaxed_in": "r²SCAN", "starting_structure": "an ordered model of a disordered alloy, made by putting other elements into a structure from the Materials Project or the Crystallography Open Database and relaxing it with the learned potential PET-OMat"}, "ground_state": {"method": "r²SCAN", "program": "our DFT code", "energy_above_hull_meV_per_atom": 36, "magnetic_order": "ferromagnetic"}, "run_times": {"this_property": ["Our DFT code, r²SCAN single point with Bader charges (4 atoms, 3,456 k-points, spin-polarised): 36 s on 4 vCPUs (AMD EPYC)."]}}